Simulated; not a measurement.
{"formula": "Ba2Au2Ga", "space_group": "C2/m", "property": "optical response and colour of a metal", "method": {"name": "r²SCAN", "program": "dft", "known_error": "In our tests on 21 metals, its reflectance near 633 nm missed the measured one by 4 percentage points in the median, but by 19 to 28 in copper, TiN and AuAl₂, and in an earlier test by 38 in VN."}, "notes": ["The spectrum is that of independent particles, without local fields or spin–orbit coupling. The free electrons' damping isn't calculated, but taken as 0.1 eV. The transitions between bands are smeared by 0.1 eV, and their lifetimes, which would smooth peaks and dips, are left out.", "A reflectance is a flat surface's at normal incidence, and the colour is that of its mirror reflection in daylight. They and ε are means over polarisations. The film is free-standing and has that mean ε, and the sunlight is AM1.5G. The sphere is far smaller than the wavelength, and a value for a range is a mean over photon energy.", "r²SCAN puts the filled d bands of Au too high, so any transitions from them begin too low, in a true metal by some tenths of an eV.", "The lowest plasmon is taken as the first energy at which ε₁ rises through zero with an ε₂ under 2, or under 5 if that zero is sharp. The strongest peak of energy loss can lie far higher."], "structure": {"cell": {"a": 12.284, "b": 4.564, "c": 12.257, "beta": 115.64}, "sites": [["Ba", "4i", 0.0923, 0, 0.3999], ["Ba", "4i", 0.3007, 0, 0.8601], ["Au", "4i", 0.0379, 0, 0.904], ["Au", "4i", 0.3705, 0, 0.3667], ["Ga", "4i", 0.4344, 0, 0.1784]], "relaxed_in": "r²SCAN", "starting_structure": "a calculated one from the Alexandria database"}, "values": {"unscreened_plasma_energy_of_free_electrons_eV": 2.38, "least_unscreened_plasma_energy_over_polarisations_eV": 1.74, "polarisation_of_plasmon_and_onset": "in the direction in which the crystal conducts best", "lowest_plasmon_eV": 3.18, "interband_onset_eV": null, "width_of_clear_window_above_plasmon_eV": 0.0, "reflectance_percent": {"450 nm": 44, "550 nm": 59, "633 nm": 62, "650 nm": 62}, "permittivity_at_633_nm": {"ε1": -8.3, "ε2": 12}, "interband_ε2": {"0.5 eV": 66, "0.75 eV": 43, "1 eV": 34, "1.25 eV": 25, "1.5 eV": 20, "2 eV": 11, "3 eV": 3.9, "5 eV": 5.8}, "plasmonic_quality_−ε1/ε2_at_633_nm": 0.71, "colour_CIELAB": {"L*": 81, "a*": -1, "b*": 14, "C*": 14}, "sunlight_absorbed_by_an_opaque_piece_percent": 41, "daylight_through_a_10_nm_film_percent": 45, "width_of_hyperbolic_range_eV": 0.0, "absorption_of_a_small_sphere_in_water_um2_per_um3": {"400 to 700 nm": 38, "700 to 1350 nm": 6.6}, "mean_interband_ε2_from_800_to_2500_nm": 35}, "ground_state": {"method": "r²SCAN", "program": "dft", "energy_above_hull_meV_per_atom": 69, "magnetic_order": "none"}, "notes_on_the_results": {"notes": ["The free electrons' plasma energy is 2.38 eV (2.8 along b, 2.5 along c and 1.7 perpendicular to the bc plane). The plasmon is given for light polarised in the direction in which the crystal conducts best. With the transitions between bands, the lowest plasmon lies at 3.18 eV, where that polarisation's ε₁ rises through zero and ε₂, with the free electrons' part, is 2.6. With such a loss a zero counts only if its width is under a fifth of its energy, and this one's width is 0.59 eV.", "Up to 8 eV, the mean ε₂ of the transitions between bands has a local peak of 5.7 at 5.2 eV. For light polarised in the direction in which the crystal conducts best, the ε₂ of the transitions between bands is already over 1 at 0.3 eV, the lowest energy that is looked at, so no onset is given. It is over 1 at the plasmon, so no clear window, in which it would stay under 1, opens there.", "At 633 nm, by axis, ε is −13 + 14i along b, −7.6 + 12i at 20° from c and −4.5 + 9.3i at 46° from a. Depending on the polarisation, the reflectance runs from 54 to 70%, a contrast of 17 points by the unrounded values.", "Between 0.5 and 5 eV, a small sphere of it in water absorbs with its most prominent peak at 2.79 eV, where its cross-section for each volume is 59 μm² per μm³ and ε is −2.9 + 2.9i for the polarisation that absorbs most. The sphere's plasmon needs ε₁ near −3.5 and a small ε₂.", "From 2.58 eV to 3.47 eV, ε₁ is negative for one polarisation and positive for another, and that is the widest of several such stretches. But to count as hyperbolic it has to be larger in size than ε₂ in both, and no such range is 0.05 eV wide. Within that stretch it comes nearest at 3.15 eV, where ε is −2.4 + 4.3i at 17° from c and 2.1 + 3.8i at 42° from a."]}, "run_times": {"this_property": ["r²SCAN single point with independent-particle optics (10 atoms, 240 k-points, 176 bands, k·p interpolation between the k-points): 57 s on 16 vCPUs (AMD EPYC)."]}}